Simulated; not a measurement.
{"formula": "AcRh2Al5", "space_group": "Immm", "property": "electric field gradients and quadrupole couplings", "method": {"name": "r²SCAN", "program": "dft", "known_error": "In our tests on 74 crystals, 83 quadrupole couplings of various elements lay typically 10% from the measured ones, and within 25% four times in five, though small ones can be far off."}, "notes": ["The gradients are for atoms at rest. Vzz is the tensor's principal value of largest size. A coupling is the size of eQVzz/h, for the isotope's tabulated quadrupole moment Q (Stone, IAEA, INDC(NDS)-0833, 2021). A site's number counts its element's sites in the structure's order.", "We haven't compared a gradient at Ac with measurement, so the known error doesn't cover it.", "The values leave out spin–orbit coupling."], "caution": "Some of these results are doubtful; see the notes after them.", "values": {"sites": {"Ac": {"Vzz_1e21_V_per_m2": 30.5, "asymmetry": 0.36}, "Rh": {"Vzz_1e21_V_per_m2": -1.42, "asymmetry": 0.18}, "Al1": {"Vzz_1e21_V_per_m2": -5.51, "asymmetry": 0.11, "Vzz_axis": "along c (towards a neighbouring Rh)", "isotope": "27Al", "quadrupole_coupling_size_MHz": 19.5, "highest_NQR_line_MHz": 5.85}, "Al2": {"Vzz_1e21_V_per_m2": 2.18, "asymmetry": 0.6, "Vzz_axis": "along c", "isotope": "27Al", "quadrupole_coupling_size_MHz": 7.73, "highest_NQR_line_MHz": 2.19}}}, "structure": {"cell": {"a": 4.144, "b": 7.279, "c": 10.014}, "sites": [["Ac", "2a", 0, 0, 0], ["Rh", "4j", 0.5, 0, 0.2647], ["Al", "2d", 0.5, 0, 0.5], ["Al", "8l", 0, 0.1866, 0.3383]], "relaxed_in": "r²SCAN", "starting_structure": "a calculated one from the Open Quantum Materials Database"}, "ground_state": {"method": "r²SCAN", "program": "dft", "energy_above_hull_meV_per_atom": 0, "magnetic_order": "none"}, "notes_on_the_results": {"notes": ["By Löwdin's projections, Al1's p orbital along the axis of Vzz holds 0.79 electrons, and the two across it 0.62 each on average; Al2's p orbital along the axis of Vzz holds 0.67 electrons, and the two across it 0.73 each on average. These counts move charge from anions to cations, so they compare only between sites with like neighbours, and to about 0.03 electron. In our tests an imbalance of under 0.2 electron followed the gradient poorly.", "At Ac and Rh, a coarser mesh of k-points may change the gradient by up to a quarter, or by 0.04 × 10²¹ V/m² where it is small."]}, "run_times": {"this_property": ["r²SCAN single point with electric field gradients, 2 runs (8 atoms): 14 s (1,215 k-points) and 30 s (2,560 k-points) on 16 vCPUs (Intel Xeon).", "r²SCAN single point (8 atoms, 576 k-points): 31 s on 4 vCPUs (Intel Xeon).", "Together these used 14 vCPU-minutes."]}}